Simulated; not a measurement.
{"series": "On fluorinated monoclinic HfO₂(-111), with 18.3 F per nm², one Hf atom takes one hfac after another", "what_changes": "their number", "about": "These values are gathered from the members' own records, and the series may have further members that aren't given here. A pair of members is compared in the methods that have both. The methods disagree on it if two put it in opposite orders, each by more than any stated margin, and it's otherwise too close to tell if one is within that margin. Signs are counted likewise. A percentage is null where the mean size is within the margin. Agreement between methods doesn't show that they're right.", "quantities": [{"quantity": "the energy to take up the last ligand from its acid, in eV", "methods_and_checks": ["A model of a step in thermal atomic layer etching. Materials and reagents are varied systematically, so this pair needn't be a known or workable etch. Each value is the energy of its equation's right side less the left, so a large positive one is a very unfavourable step. What isn't in square brackets is a gas. Each gas is the one written molecule, though some would condense or form dimers, as those of Al and Ga do strongly. Plane-wave PAW DFT, with no zero-point terms. Learned potentials proposed the structures, r²SCAN+rVV10 converged them, and any other method is a single point on those. RPBE has no dispersion term, so can put a state that dispersion binds, as it does a large adsorbed molecule, far too high. This sort missed our check against the temperatures at which chlorosilanes and TiCl₄ begin to etch fluoride powders, which tests only an order. Over 17 cases, the energy of an atom's whole removal from one flat face in r²SCAN+rVV10 put 28 of 38 like pairs (74%) in the measured order, where the mark was 75% and chance gives 50%. Those cases rest on seven slabs, and no other ligand or sort of surface was tested. With two or more ligands on the atom, one search alone can miss a far lower form. "], "members": [{"member": "1", "note": "[surface] + Hhfac → [Hf with 1 hfac] + HF. It starts from a rebuilt surface, 1.19 eV below the prepared one in r²SCAN+rVV10, in which the Hf atom has already come out onto the surface, 6.3 Å from its site, and has 6 F as neighbours. An O and an F have also traded sites 8 Å from that atom, which gives 0.2 eV of that gain. With 1 hfac, 1 of the surface's own O has changed site. That state's energy includes this, on which the methods can differ much. With 1 hfac, the Hf atom has moved 6.3 Å from its place in the rebuilt surface. hfac is hexafluoroacetylacetonate. The whole face can rebuild to a lower form. Its own record lists a doubt.", "r²SCAN+rVV10": -0.7, "HSE06-D3(BJ)": -0.53, "rev-vdW-DF2": -0.25, "RPBE": 1.25, "ωB97M-V": -0.77}, {"member": "2", "note": "[Hf with 1 hfac] + Hhfac → [Hf with 2 hfac] + HF. It starts from a rebuilt surface, 1.19 eV below the prepared one in r²SCAN+rVV10, in which the Hf atom has already come out onto the surface, 6.3 Å from its site, and has 6 F as neighbours. An O and an F have also traded sites 8 Å from that atom, which gives 0.2 eV of that gain. With 1 hfac, 1 of the surface's own O has changed site. That state's energy includes this, on which the methods can differ much. With 1 hfac, the Hf atom has moved 6.3 Å from its place in the rebuilt surface. With 2 hfac, 1 of the surface's own O has changed site. That state's energy includes this, on which the methods can differ much. hfac is hexafluoroacetylacetonate. The whole face can rebuild to a lower form. Its own record lists a doubt.", "r²SCAN+rVV10": -0.58, "HSE06-D3(BJ)": -0.52, "rev-vdW-DF2": -0.38, "RPBE": 0.41, "ωB97M-V": -0.61}, {"member": "3", "note": "[Hf with 2 hfac] + Hhfac → [Hf with 3 hfac] + HF. It starts from a rebuilt surface, 1.19 eV below the prepared one in r²SCAN+rVV10, in which the Hf atom has already come out onto the surface, 6.3 Å from its site, and has 6 F as neighbours. An O and an F have also traded sites 8 Å from that atom, which gives 0.2 eV of that gain. With 2 hfac, 1 of the surface's own O has changed site. That state's energy includes this, on which the methods can differ much. With 3 hfac, 1 of the surface's own O has changed site. That state's energy includes this, on which the methods can differ much. With 3 hfac, the Hf atom has moved 6.5 Å from its place in the rebuilt surface. hfac is hexafluoroacetylacetonate. The whole face can rebuild to a lower form. Its own record lists a doubt.", "r²SCAN+rVV10": 0.01, "HSE06-D3(BJ)": 0.19, "rev-vdW-DF2": 0.19, "RPBE": 1.25, "ωB97M-V": -0.07}, {"member": "4", "note": "[Hf with 3 hfac] + Hhfac → [Hf with 4 hfac] + HF. It starts from a rebuilt surface, 1.19 eV below the prepared one in r²SCAN+rVV10, in which the Hf atom has already come out onto the surface, 6.3 Å from its site, and has 6 F as neighbours. An O and an F have also traded sites 8 Å from that atom, which gives 0.2 eV of that gain. With 3 hfac, 1 of the surface's own O has changed site. That state's energy includes this, on which the methods can differ much. With 3 hfac, the Hf atom has moved 6.5 Å from its place in the rebuilt surface. With 4 hfac, 1 of the surface's own O has changed site. That state's energy includes this, on which the methods can differ much. With 4 hfac, the Hf atom has moved 2.4 Å from its place in the rebuilt surface, and is already partly removed. hfac is hexafluoroacetylacetonate. The whole face can rebuild to a lower form. Its own record lists a doubt.", "r²SCAN+rVV10": 0.52, "HSE06-D3(BJ)": 0.82, "rev-vdW-DF2": 0.74, "RPBE": 2.08, "ωB97M-V": 0.53}], "agreement": {"margin": 0.03, "all methods but RPBE": {"on_each_member's_sign": {"agree": 3, "disagree": 1}, "on_each_pair's_order": {"agree": 5, "disagree": 1}}, "all methods": {"on_each_member's_sign": {"agree": 1, "disagree": 3}, "on_each_pair's_order": {"agree": 4, "disagree": 1, "too_close_to_tell": 1}}, "HSE06-D3(BJ) against r²SCAN+rVV10": {"on_each_member's_sign": {"agree": 3, "disagree": 0, "too_close_to_tell": 1}, "on_each_pair's_order": {"agree": 5, "disagree": 0, "too_close_to_tell": 1}, "mean_difference": 0.177, "mean_absolute_difference_as_percent_of_the_mean_size": 39.2, "mean_absolute_difference_in_changes_between_members_as_percent_of_their_mean_size": 17.2}, "rev-vdW-DF2 against r²SCAN+rVV10": {"on_each_member's_sign": {"agree": 3, "disagree": 0, "too_close_to_tell": 1}, "on_each_pair's_order": {"agree": 5, "disagree": 1}, "mean_difference": 0.262, "mean_absolute_difference_as_percent_of_the_mean_size": 58.0, "mean_absolute_difference_in_changes_between_members_as_percent_of_their_mean_size": 19.5}, "ωB97M-V against r²SCAN+rVV10": {"on_each_member's_sign": {"agree": 3, "disagree": 0, "too_close_to_tell": 1}, "on_each_pair's_order": {"agree": 6, "disagree": 0}, "mean_difference": -0.0425, "mean_absolute_difference_as_percent_of_the_mean_size": 10.5, "mean_absolute_difference_in_changes_between_members_as_percent_of_their_mean_size": 7.3}, "RPBE against r²SCAN+rVV10": {"on_each_member's_sign": {"agree": 1, "disagree": 2, "too_close_to_tell": 1}, "on_each_pair's_order": {"agree": 4, "disagree": 1, "too_close_to_tell": 1}, "mean_difference": 1.44, "mean_absolute_difference_as_percent_of_the_mean_size": 317.1, "mean_absolute_difference_in_changes_between_members_as_percent_of_their_mean_size": 75.3}}}, {"quantity": "the energy for the atom to leave with its ligands, in eV", "methods_and_checks": ["A model of a step in thermal atomic layer etching. Materials and reagents are varied systematically, so this pair needn't be a known or workable etch. Each value is the energy of its equation's right side less the left, so a large positive one is a very unfavourable step. What isn't in square brackets is a gas. Each gas is the one written molecule, though some would condense or form dimers, as those of Al and Ga do strongly. Plane-wave PAW DFT, with no zero-point terms. Learned potentials proposed the structures, r²SCAN+rVV10 converged them, and any other method is a single point on those. RPBE has no dispersion term, so can put a state that dispersion binds, as it does a large adsorbed molecule, far too high. This sort missed our check against the temperatures at which chlorosilanes and TiCl₄ begin to etch fluoride powders, which tests only an order. Over 17 cases, the energy of an atom's whole removal from one flat face in r²SCAN+rVV10 put 28 of 38 like pairs (74%) in the measured order, where the mark was 75% and chance gives 50%. Those cases rest on seven slabs, and no other ligand or sort of surface was tested. With two or more ligands on the atom, one search alone can miss a far lower form. "], "members": [{"member": "1", "note": "[Hf with 1 hfac] → [vacancy] + HfF₃(hfac). It starts from a rebuilt surface, 1.19 eV below the prepared one in r²SCAN+rVV10, in which the Hf atom has already come out onto the surface, 6.3 Å from its site, and has 6 F as neighbours. An O and an F have also traded sites 8 Å from that atom, which gives 0.2 eV of that gain. With 1 hfac, 1 of the surface's own O has changed site. That state's energy includes this, on which the methods can differ much. With 1 hfac, the Hf atom has moved 6.3 Å from its place in the rebuilt surface. The whole face can rebuild to a lower form. Its own record lists a doubt.", "r²SCAN+rVV10": 3.35, "HSE06-D3(BJ)": 3.01, "rev-vdW-DF2": 2.42, "RPBE": -0.02, "ωB97M-V": 3.46}, {"member": "2", "note": "[Hf with 2 hfac] → [vacancy] + HfF₂(hfac)₂. It starts from a rebuilt surface, 1.19 eV below the prepared one in r²SCAN+rVV10, in which the Hf atom has already come out onto the surface, 6.3 Å from its site, and has 6 F as neighbours. An O and an F have also traded sites 8 Å from that atom, which gives 0.2 eV of that gain. With 2 hfac, 1 of the surface's own O has changed site. That state's energy includes this, on which the methods can differ much. The whole face can rebuild to a lower form. Its own record lists a doubt.", "r²SCAN+rVV10": 3.53, "HSE06-D3(BJ)": 3.2, "rev-vdW-DF2": 2.52, "RPBE": -0.31, "ωB97M-V": 3.62}, {"member": "3", "note": "[Hf with 3 hfac] → [vacancy] + HfF(hfac)₃. It starts from a rebuilt surface, 1.19 eV below the prepared one in r²SCAN+rVV10, in which the Hf atom has already come out onto the surface, 6.3 Å from its site, and has 6 F as neighbours. An O and an F have also traded sites 8 Å from that atom, which gives 0.2 eV of that gain. With 3 hfac, 1 of the surface's own O has changed site. That state's energy includes this, on which the methods can differ much. With 3 hfac, the Hf atom has moved 6.5 Å from its place in the rebuilt surface. The whole face can rebuild to a lower form. Its own record lists a doubt.", "r²SCAN+rVV10": 3.44, "HSE06-D3(BJ)": 3.0, "rev-vdW-DF2": 2.37, "RPBE": -1.06, "ωB97M-V": 3.56}, {"member": "4", "note": "[Hf with 4 hfac] → [vacancy] + Hf(hfac)₄. It starts from a rebuilt surface, 1.19 eV below the prepared one in r²SCAN+rVV10, in which the Hf atom has already come out onto the surface, 6.3 Å from its site, and has 6 F as neighbours. An O and an F have also traded sites 8 Å from that atom, which gives 0.2 eV of that gain. With 4 hfac, 1 of the surface's own O has changed site. That state's energy includes this, on which the methods can differ much. With 4 hfac, the Hf atom has moved 2.4 Å from its place in the rebuilt surface, and is already partly removed. The whole face can rebuild to a lower form. Its own record lists a doubt.", "r²SCAN+rVV10": 2.8, "HSE06-D3(BJ)": 2.11, "rev-vdW-DF2": 1.58, "RPBE": -2.66, "ωB97M-V": 2.82}], "agreement": {"margin": 0.03, "all methods but RPBE": {"on_each_member's_sign": {"agree": 4, "disagree": 0}, "on_each_pair's_order": {"agree": 5, "disagree": 1}}, "all methods": {"on_each_member's_sign": {"agree": 0, "disagree": 3, "too_close_to_tell": 1}, "on_each_pair's_order": {"agree": 4, "disagree": 2}}, "HSE06-D3(BJ) against r²SCAN+rVV10": {"on_each_member's_sign": {"agree": 4, "disagree": 0}, "on_each_pair's_order": {"agree": 5, "disagree": 0, "too_close_to_tell": 1}, "mean_difference": -0.45, "mean_absolute_difference_as_percent_of_the_mean_size": 13.7, "mean_absolute_difference_in_changes_between_members_as_percent_of_their_mean_size": 51.8}, "rev-vdW-DF2 against r²SCAN+rVV10": {"on_each_member's_sign": {"agree": 4, "disagree": 0}, "on_each_pair's_order": {"agree": 5, "disagree": 1}, "mean_difference": -1.06, "mean_absolute_difference_as_percent_of_the_mean_size": 32.2, "mean_absolute_difference_in_changes_between_members_as_percent_of_their_mean_size": 40.8}, "ωB97M-V against r²SCAN+rVV10": {"on_each_member's_sign": {"agree": 4, "disagree": 0}, "on_each_pair's_order": {"agree": 6, "disagree": 0}, "mean_difference": 0.085, "mean_absolute_difference_as_percent_of_the_mean_size": 2.6, "mean_absolute_difference_in_changes_between_members_as_percent_of_their_mean_size": 14.0}, "RPBE against r²SCAN+rVV10": {"on_each_member's_sign": {"agree": 0, "disagree": 3, "too_close_to_tell": 1}, "on_each_pair's_order": {"agree": 4, "disagree": 2}, "mean_difference": -4.29, "mean_absolute_difference_as_percent_of_the_mean_size": 130.9, "mean_absolute_difference_in_changes_between_members_as_percent_of_their_mean_size": 303.9}}}, {"quantity": "the energy of the whole removal from this site, in eV", "methods_and_checks": ["A model of a step in thermal atomic layer etching. Materials and reagents are varied systematically, so this pair needn't be a known or workable etch. Each value is the energy of its equation's right side less the left, so a large positive one is a very unfavourable step. What isn't in square brackets is a gas. Each gas is the one written molecule, though some would condense or form dimers, as those of Al and Ga do strongly. Plane-wave PAW DFT, with no zero-point terms. Learned potentials proposed the structures, r²SCAN+rVV10 converged them, and any other method is a single point on those. RPBE has no dispersion term, so can put a state that dispersion binds, as it does a large adsorbed molecule, far too high. This sort missed our check against the temperatures at which chlorosilanes and TiCl₄ begin to etch fluoride powders, which tests only an order. Over 17 cases, the energy of an atom's whole removal from one flat face in r²SCAN+rVV10 put 28 of 38 like pairs (74%) in the measured order, where the mark was 75% and chance gives 50%. Those cases rest on seven slabs, and no other ligand or sort of surface was tested. With two or more ligands on the atom, one search alone can miss a far lower form. "], "members": [{"member": "1", "note": "[surface] + Hhfac → [vacancy] + HfF₃(hfac) + HF. It starts from a rebuilt surface, 1.19 eV below the prepared one in r²SCAN+rVV10, in which the Hf atom has already come out onto the surface, 6.3 Å from its site, and has 6 F as neighbours. An O and an F have also traded sites 8 Å from that atom, which gives 0.2 eV of that gain. The whole face can rebuild to a lower form. Its own record lists a doubt.", "r²SCAN+rVV10": 2.65, "HSE06-D3(BJ)": 2.47, "rev-vdW-DF2": 2.18, "RPBE": 1.23, "ωB97M-V": 2.69}, {"member": "2", "note": "[surface] + 2 Hhfac → [vacancy] + HfF₂(hfac)₂ + 2 HF. It starts from a rebuilt surface, 1.19 eV below the prepared one in r²SCAN+rVV10, in which the Hf atom has already come out onto the surface, 6.3 Å from its site, and has 6 F as neighbours. An O and an F have also traded sites 8 Å from that atom, which gives 0.2 eV of that gain. The whole face can rebuild to a lower form. Its own record lists a doubt.", "r²SCAN+rVV10": 2.25, "HSE06-D3(BJ)": 2.14, "rev-vdW-DF2": 1.89, "RPBE": 1.35, "ωB97M-V": 2.23}, {"member": "3", "note": "[surface] + 3 Hhfac → [vacancy] + HfF(hfac)₃ + 3 HF. It starts from a rebuilt surface, 1.19 eV below the prepared one in r²SCAN+rVV10, in which the Hf atom has already come out onto the surface, 6.3 Å from its site, and has 6 F as neighbours. An O and an F have also traded sites 8 Å from that atom, which gives 0.2 eV of that gain. The whole face can rebuild to a lower form. Its own record lists a doubt.", "r²SCAN+rVV10": 2.17, "HSE06-D3(BJ)": 2.13, "rev-vdW-DF2": 1.93, "RPBE": 1.85, "ωB97M-V": 2.1}, {"member": "4", "note": "[surface] + 4 Hhfac → [vacancy] + Hf(hfac)₄ + 4 HF. It starts from a rebuilt surface, 1.19 eV below the prepared one in r²SCAN+rVV10, in which the Hf atom has already come out onto the surface, 6.3 Å from its site, and has 6 F as neighbours. An O and an F have also traded sites 8 Å from that atom, which gives 0.2 eV of that gain. The whole face can rebuild to a lower form. Its own record lists a doubt.", "r²SCAN+rVV10": 2.05, "HSE06-D3(BJ)": 2.06, "rev-vdW-DF2": 1.89, "RPBE": 2.33, "ωB97M-V": 1.89}], "agreement": {"margin": 0.03, "all methods but RPBE": {"on_each_member's_sign": {"agree": 4, "disagree": 0}, "on_each_pair's_order": {"agree": 4, "disagree": 1, "too_close_to_tell": 1}}, "all methods": {"on_each_member's_sign": {"agree": 4, "disagree": 0}, "on_each_pair's_order": {"agree": 0, "disagree": 6}}, "HSE06-D3(BJ) against r²SCAN+rVV10": {"on_each_member's_sign": {"agree": 4, "disagree": 0}, "on_each_pair's_order": {"agree": 5, "disagree": 0, "too_close_to_tell": 1}, "mean_difference": -0.08, "mean_absolute_difference_as_percent_of_the_mean_size": 3.7, "mean_absolute_difference_in_changes_between_members_as_percent_of_their_mean_size": 34.0}, "rev-vdW-DF2 against r²SCAN+rVV10": {"on_each_member's_sign": {"agree": 4, "disagree": 0}, "on_each_pair's_order": {"agree": 4, "disagree": 1, "too_close_to_tell": 1}, "mean_difference": -0.307, "mean_absolute_difference_as_percent_of_the_mean_size": 13.5, "mean_absolute_difference_in_changes_between_members_as_percent_of_their_mean_size": 55.9}, "ωB97M-V against r²SCAN+rVV10": {"on_each_member's_sign": {"agree": 4, "disagree": 0}, "on_each_pair's_order": {"agree": 6, "disagree": 0}, "mean_difference": -0.0525, "mean_absolute_difference_as_percent_of_the_mean_size": 3.2, "mean_absolute_difference_in_changes_between_members_as_percent_of_their_mean_size": 34.6}, "RPBE against r²SCAN+rVV10": {"on_each_member's_sign": {"agree": 4, "disagree": 0}, "on_each_pair's_order": {"agree": 0, "disagree": 6}, "mean_difference": -0.59, "mean_absolute_difference_as_percent_of_the_mean_size": 32.0, "mean_absolute_difference_in_changes_between_members_as_percent_of_their_mean_size": 302.1}}}]}